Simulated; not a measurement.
{"molecule": "HfOI2", "what": "The cross section and rate for the ionisation of diiodooxohafnium by electrons, with its polarisability, in the gas", "formula": "HfI2O", "about": "Each species is calculated as one molecule in vacuum, in its lowest form found. Molecules are chosen to fill series, and some have never been made.", "series": ["The ions of MOI2, in the gas", "The ions of Hf(O)X2, in the gas", "The ions of HfOIₙ, in the gas"], "method": {"structure": "The lowest form found of the neutral, a singlet, from starts that the learned potential OrbMol-v2 proposed. It was relaxed in ωB97X-D3(BJ), in PySCF.", "cross_section": "The binary-encounter-Bethe (BEB) model of Kim and Rudd (Phys. Rev. A 50, 3954), a formula with no fitted constant, on the binding and kinetic energies of Hartree–Fock orbitals from PySCF 2.15.1. Those are in def2-TZVP. The level with the largest share (71%) of the orbital that ωB97X-D3(BJ)'s ion lacks is moved to ωB97M-V's vertical ionisation energy, as is any that lies above that, and the others keep Hartree–Fock's energies, which are often too deep. The rates depend strongly on those levels, so they're rougher than the peak. It's the total over all the ions that a collision gives, but leaves out excitation followed by autoionisation. Orbitals of like energies are listed together. Atoms beyond Ne have that basis uncontracted, and SBKJC core potentials, after Huo and Kim (Chem. Phys. Lett. 319, 576). Ionisation from those cores is left out.", "on_G₀W₀'s_levels": "The same sum, on ωB97X-D3(BJ)'s orbitals in that basis, with their binding energies from PySCF's G₀W₀ (density-fitted, by analytic continuation), and with no level moved. Each estimates a band of the photoelectron spectrum, without spin–orbit coupling, though beyond about 20 eV a real band often breaks up into satellites. Levels that DFT puts deeper than 40 eV only keep DFT's energies, and are marked so. A level's make-up is Löwdin's, in the free atoms' orbitals.", "dipole_and_polarisability": "ωB97M-V without its VV10 term, in PySCF, with all electrons in x2c-TZVPPall and diffuse functions. The polarisability is the electronic part alone, from the dipole in small static fields."}, "checks_against_measurements": ["On 1 measured peak cross section of a transition metal's compound, BEB on Hartree–Fock's levels is off by 0.30 Å² (2.0%), but that is too few to judge. BEB on G₀W₀'s levels is off by 9.7%.", "The rates, and the cross sections away from the peak, aren't checked.", "On 23 measured first photoelectron bands of transition metals' compounds (mostly closed shells), G₀W₀ is off by a mean of 0.25 eV (2.6%) and at most 0.7 eV, which passes the limit of 5% that was set beforehand. Their deeper levels aren't checked.", "On 16 measured polarisabilities (of hydrides, halides, three metallocenes and OsO4), ωB97M-V is off by a mean of 0.31 Å³ (3.6%), which passes the limit of 6% that was set beforehand, as do its trends. It had no case like this one, so this counts as unchecked."], "vertical_ionisation_energy_eV": {"ωB97M-V": 10.02, "PBE0-D3(BJ)": 9.6, "r²SCAN-D4": 9.4, "B2GP-PLYP-D3(BJ)": 9.86, "CCSD(T)": 9.94}, "Hartree–Fock_orbitals_[binding_eV,kinetic_eV,electrons]": [[10.5, 15.6, 2, "moved to the ionisation energy"], [10.9, 13.9, 4], [11.0, 12.9, 2], [11.5, 19.7, 2], [12.7, 17.3, 2], [13.1, 50.3, 2], [13.4, 46.4, 2], [13.8, 58.8, 2], [24.5, 10.9, 4], [32.0, 80.6, 2], [46.7, 43.7, 4], [47.6, 43.0, 2], [83.4, 33.0, 2], [558.8, 794.6, 2]], "BEB_cross_section_Å²": {"12 eV": 0.944, "15 eV": 3.7, "20 eV": 7.64, "30 eV": 12.0, "50 eV": 14.7, "70 eV": 14.9, "100 eV": 13.9, "200 eV": 10.6, "500 eV": 6.02, "1000 eV": 3.61}, "its_peak": {"eV": 62, "Å²": 14.9}, "BEB_rate_coefficient_for_Maxwellian_electrons_m³_per_s": {"kT = 2 eV": {"value": 5.4e-16, "with_the_methods'_highest_and_lowest_ionisation_energies": [5.4e-16, 6.2e-16]}, "kT = 3 eV": {"value": 4.4e-15, "with_the_methods'_highest_and_lowest_ionisation_energies": [4.4e-15, 4.8e-15]}, "kT = 5 eV": {"value": 2.7e-14, "with_the_methods'_highest_and_lowest_ionisation_energies": [2.7e-14, 2.8e-14]}, "kT = 10 eV": {"value": 1.2e-13, "with_the_methods'_highest_and_lowest_ionisation_energies": [1.2e-13, 1.3e-13]}}, "on_G₀W₀'s_levels": {"G₀W₀_levels_[binding_eV,kinetic_eV,electrons,make-up]": [[10.1, 18.4, 2, "89% I 5p"], [10.4, 19.7, 2, "85% I 5p"], [10.6, 13.6, 4, "90% I 5p"], [10.9, 21.8, 2, "82% I 5p"], [11.8, 38.0, 2, "37% I 5p, 34% O 2p"], [12.0, 52.0, 2, "74% O 2p, 23% Hf 5d"], [12.2, 38.6, 4, "44% O 2p, 32% I 5p"], [21.1, 11.1, 4, "90% I 5s"], [26.8, 82.3, 2, "80% O 2s"], [42.7, 43.3, 6, "97% Hf 5p", "DFT's"], [74.7, 33.5, 2, "98% Hf 5s", "DFT's"], [522.5, 793.9, 2, "100% O 1s", "DFT's"]], "BEB_cross_section_Å²": {"12 eV": 1.27, "15 eV": 4.47, "20 eV": 8.56, "30 eV": 13.3, "50 eV": 16.2, "70 eV": 16.3, "100 eV": 15.3, "200 eV": 11.6, "500 eV": 6.58, "1000 eV": 3.93}, "its_peak": {"eV": 61, "Å²": 16.4}, "BEB_rate_coefficient_for_Maxwellian_electrons_m³_per_s": {"kT = 2 eV": 6.8e-16, "kT = 3 eV": 5.3e-15, "kT = 5 eV": 3.1e-14, "kT = 10 eV": 1.4e-13}, "agreement": "Its first level, at 10.10 eV, is 1% below ωB97M-V's vertical ionisation energy without its spin–orbit shift. Its peak is 10% above that on Hartree–Fock's levels, and its rate at kT = 3 eV is 20% above theirs."}, "in_ωB97M-V": {"dipole_moment_D": 2.04, "mean_polarisability_Å³": 16.5}, "atoms_in_ωB97X-D3(BJ)_Å": "Hf 0.000 0.000 0.000; O 0.439 -1.680 -0.042; I -2.467 0.582 -0.925; I 1.990 1.711 0.629", "run_times": ["ωB97X-D3(BJ) relaxations of a neutral species, with its vibrations, and its single points in four functionals and with spin–orbit coupling, and its ions at that structure, its Hartree–Fock orbitals and its dipole in small fields, in PySCF (4 atoms): 830 s on 8 vCPUs (AMD EPYC).", "ωB97X-D3(BJ) single points of a neutral and its cation, with the neutral's Hartree–Fock orbitals and G0W0 levels, in PySCF (4 atoms): 52 s on 8 vCPUs (Intel Xeon)."]}